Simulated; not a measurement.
{"material": "amorphous SiO₂/largely crystalline HfO₂ with an oxide layer of 75% Zr and 25% P", "family": "dipole layers between amorphous silica and largely crystalline hafnia", "design": {"dopant": "P", "codopant": "Zr", "share": 75}, "added_cations_1e14_per_cm2": {"P": 1.81, "Zr": 5.44}, "method": "Learned potentials made this structure. NEP89 quenched the two films, and PET-MAD relaxed them, and then, with every mass set to 25 u, melted the middle of the stack at 5000 K, held it at 3200 K for 4.5 ps, cooled it to 1400 K in 9 ps and then to 100 K, and relaxed it. r²SCAN at 500 eV (PAW, Γ point, dipole correction) then relaxed it for up to 12 steps, towards 0.12 eV/Å. Atoms tagged 0 stayed where the potentials put them, and those tagged 2 moved as one body. The undoped stacks' and crystalline oxides' values were calculated beforehand in the DFT code, with the same PAW files. A threshold shift is the vacuum step of a blank, which is the same stack with a layer of HfO₂, less this stack's. In trials with P alone, no chain of bonds joined the silica to the hafnia in 3 of 16 cells. The shift of such a cell is that of two separate faces with the oxide between them, and not of a bonded gate stack.", "check_against_measurements": "This method missed its check: for six elements, differences between mean shifts were 0.32 V off, where 0.25 was allowed and predicting no change gives 0.44. That supports a large change's direction, and not its size. The other quantities are unchecked. No measured shift was compared for P. No measured shift was compared for Zr.", "limits": "There is no silicon channel, gate metal or fixed charge, and the layer was put at the interface by hand. The potentials have no explicit long-range electrostatics. PET-MAD's energies favour large dipoles more than r²SCAN's do, so it probably exaggerates differences between layers. The slab's free faces can set its gap. The melt's height is fixed by an assumed volume for each oxide, which the added thickness mostly repeats.", "note": "This is one small glass. Its step scatters from glass to glass by 0.6 to 1.2 V, depending on the layer, so only the mean of many is a prediction. A state's shares are as the DFT code divides it among the atoms, and another division would give other shares.", "zero_of_the_shifts": "The blank only adds HfO₂ to HfO₂, which should shift nothing, yet its vacuum step lies 0.26 ± 0.05 V from that of the stack with no layer, for an unknown cause. So the zero of these shifts is unsure by about that much, and those from the blank were mostly more negative than the measured ones. This layer's mean shift is negative from the blank and positive from the stack with no layer, so the calculation doesn't show which way it moves a threshold.", "threshold_shift_of_all_cells_V": {"mean": -0.114, "standard_error": 0.075, "cells": 125, "mean_from_the_stack_with_no_layer": 0.138}, "r2SCAN": {"vacuum_step_hafnia_less_silica_eV": 1.307, "slab_gap_eV": 2.314, "highest_filled_state_shares": {"O": 0.95, "Si": 0.0, "Hf": 0.05, "Zr": 0.0, "P": 0.0}, "lowest_empty_state_shares": {"O": 0.61, "Si": 0.39, "Hf": 0.0, "Zr": 0.0, "P": 0.0}, "threshold_shift_V": -2.055, "largest_force_left_eV_per_angstrom": 0.08, "dopants": {"P": {"effective_coordination_number": 3.94, "oxygen_bond_angstrom": 1.539, "share_of_its_oxygens_on_Si": 0.12, "share_of_its_oxygens_on_Hf": 0.38}, "Zr": {"effective_coordination_number": 5.11, "oxygen_bond_angstrom": 2.076, "share_of_its_oxygens_on_Si": 0.22, "share_of_its_oxygens_on_Hf": 0.56}}, "Si_O_Si_bridges": 44, "oxygens_on_one_Si": 7, "O_O_bonds": 0}, "structure_from_the_learned_potentials": {"cell_angstrom": [10.5, 10.5, 29.0], "elements": "O Si Si O Si Si O O O O O O O O Si Si O Si O O Si O Si O O O O O O O O O Si Si Si Si O Si O O O O O O O O O Si Si Si O O Si O Si Si Si O O Si O Si O O O O O O O O Si O O O O Hf O Hf Hf O O Hf O O Hf O O O O O O O O O Hf O O O O Hf Hf O Hf Hf Hf O O Hf O Hf O O Hf Hf Hf O Hf O Hf Hf O Hf O O O O O O O O O O O O Hf O O Hf O O Hf Hf O O Zr O Zr O O O O O Zr O O O O O Zr O P O Zr O O P O Zr O", "tags": "0011110101001001111010101000011110000011100111111000010001011110000010012121122121112112222211121212122112222122222112121111111221211112222112121111111111111111111111111", "positions_angstrom": [[3.792, 8.636, 7.451], [7.759, 6.128, 5.718], [9.57, 1.085, 9.195], [4.962, 9.132, 12.453], [10.39, 8.78, 8.631], [2.048, 9.415, 10.756], [2.529, 9.743, 5.522], [4.412, 5.003, 9.628], [0.84, 8.974, 7.325], [9.6, 7.4, 8.641], [9.82, 1.981, 7.854], [0.315, 0.647, 5.834], [0.854, 8.81, 9.893], [5.934, 2.507, 5.428], [5.158, 8.145, 8.192], [6.002, 1.879, 13.85], [8.886, 3.564, 11.681], [3.099, 1.188, 8.91], [4.406, 1.532, 13.549], [5.305, 6.587, 7.81], [0.666, 1.145, 11.739], [7.894, 6.068, 7.329], [5.371, 4.189, 10.657], [7.062, 10.428, 5.382], [6.098, 2.978, 9.732], [6.581, 5.103, 5.27], [7.075, 1.338, 7.58], [5.059, 8.904, 5.145], [7.426, 7.683, 5.309], [5.153, 8.268, 9.819], [2.909, 8.149, 11.2], [7.85, 1.517, 16.734], [8.29, 4.969, 11.224], [0.003, 4.905, 5.857], [1.467, 10.311, 6.607], [2.9, 5.617, 5.651], [6.392, 8.9, 7.45], [5.436, 4.038, 5.735], [4.293, 3.52, 11.666], [4.66, 6.533, 11.989], [8.316, 1.473, 10.185], [0.161, 3.307, 5.704], [8.515, 2.015, 5.531], [6.661, 4.931, 11.222], [1.36, 10.21, 11.984], [0.394, 1.274, 10.114], [2.866, 2.604, 9.666], [8.418, 2.03, 11.758], [5.961, 2.079, 8.472], [7.073, 1.446, 5.961], [10.377, 5.223, 7.456], [4.625, 1.343, 8.159], [3.629, 8.592, 5.815], [8.772, 5.171, 9.687], [6.535, 8.962, 5.811], [9.963, 1.967, 6.234], [4.356, 5.309, 8.075], [1.808, 2.243, 12.076], [9.2, 5.596, 5.136], [2.685, 3.27, 11.174], [3.042, 10.457, 9.942], [4.543, 8.022, 11.37], [9.371, 10.047, 8.717], [1.372, 5.433, 5.183], [4.016, 4.548, 5.064], [2.956, 5.472, 7.276], [5.168, 4.098, 7.35], [2.117, 0.875, 7.68], [9.706, 1.286, 12.426], [3.246, 7.139, 5.243], [9.157, 5.873, 8.309], [2.916, 8.876, 18.327], [4.342, 7.409, 23.936], [4.425, 0.871, 16.089], [0.844, 10.223, 23.891], [6.03, 10.425, 19.889], [4.408, 9.103, 20.383], [0.844, 3.604, 22.401], [4.344, 8.855, 22.414], [10.188, 5.307, 14.333], [6.096, 5.018, 21.92], [1.062, 7.913, 18.143], [7.818, 3.801, 20.292], [6.516, 4.024, 18.014], [4.343, 3.603, 22.403], [2.412, 1.608, 18.734], [5.529, 6.741, 18.7], [6.096, 10.268, 21.93], [0.843, 4.969, 23.876], [7.841, 10.223, 23.89], [7.846, 4.97, 23.876], [2.594, 5.017, 21.92], [7.838, 1.005, 19.923], [4.926, 6.081, 16.022], [2.823, 10.254, 19.822], [7.841, 2.165, 23.932], [0.888, 9.409, 20.089], [7.841, 7.41, 23.935], [4.354, 1.076, 20.21], [6.092, 6.265, 23.506], [0.768, 2.83, 18.343], [4.341, 2.163, 23.934], [0.844, 8.857, 22.416], [9.542, 8.7, 15.784], [7.966, 2.439, 18.458], [2.594, 2.489, 22.119], [9.594, 7.742, 22.124], [7.843, 8.856, 22.415], [9.592, 10.269, 21.934], [6.252, 5.133, 19.75], [6.092, 7.742, 22.123], [2.593, 10.27, 21.932], [9.593, 6.264, 23.506], [9.592, 1.022, 23.515], [2.593, 6.265, 23.506], [9.964, 1.305, 18.614], [9.651, 5.13, 19.814], [0.843, 2.165, 23.931], [9.45, 10.194, 19.754], [6.093, 1.018, 23.513], [2.487, 6.731, 17.085], [4.329, 7.614, 17.271], [2.441, 9.816, 14.594], [3.959, 3.436, 17.018], [0.693, 3.696, 20.152], [7.979, 6.327, 19.654], [7.764, 9.161, 16.406], [9.592, 2.49, 22.121], [4.347, 10.221, 23.888], [10.431, 10.18, 14.622], [4.344, 4.969, 23.876], [5.964, 9.288, 18.168], [1.294, 3.943, 16.764], [9.433, 3.891, 18.202], [6.363, 0.198, 16.583], [9.594, 5.017, 21.919], [6.091, 2.49, 22.12], [7.842, 3.604, 22.402], [2.594, 7.743, 22.124], [4.593, 3.921, 20.133], [4.301, 2.544, 18.75], [2.593, 1.02, 23.514], [7.751, 9.025, 20.231], [0.843, 7.409, 23.935], [3.428, 2.534, 15.405], [6.43, 0.42, 14.493], [6.462, 4.978, 16.078], [1.597, 1.395, 15.642], [0.465, 6.505, 19.35], [9.002, 7.537, 14.221], [5.933, 1.413, 18.337], [0.072, 7.09, 16.468], [3.044, 5.661, 12.922], [2.067, 4.728, 11.375], [5.892, 3.169, 14.825], [2.068, 6.784, 14.07], [2.865, 4.285, 14.371], [0.927, 9.622, 16.668], [1.372, 5.628, 15.671], [8.85, 6.071, 12.267], [1.262, 10.423, 15.374], [7.621, 6.421, 16.88], [4.445, 9.965, 14.251], [4.962, 8.828, 15.778], [9.504, 8.752, 18.245], [8.937, 6.044, 13.88], [7.0, 1.978, 12.524], [7.519, 7.813, 18.255], [7.668, 5.348, 14.347]]}, "structure_after_r2SCAN": {"cell_angstrom": [10.5, 10.5, 29.0], "elements": "O Si Si O Si Si O O O O O O O O Si Si O Si O O Si O Si O O O O O O O O O Si Si Si Si O Si O O O O O O O O O Si Si Si O O Si O Si Si Si O O Si O Si O O O O O O O O Si O O O O Hf O Hf Hf O O Hf O O Hf O O O O O O O O O Hf O O O O Hf Hf O Hf Hf Hf O O Hf O Hf O O Hf Hf Hf O Hf O Hf Hf O Hf O O O O O O O O O O O O Hf O O Hf O O Hf Hf O O Zr O Zr O O O O O Zr O O O O O Zr O P O Zr O O P O Zr O", "tags": "0011110101001001111010101000011110000011100111111000010001011110000010012121122121112112222211121212122112222122222112121111111221211112222112121111111111111111111111111", "positions_angstrom": [[3.792, 8.636, 7.451], [7.759, 6.128, 5.718], [9.628, 1.058, 9.184], [5.165, 9.183, 12.344], [10.44, 8.745, 8.658], [2.134, 9.358, 10.75], [2.529, 9.743, 5.522], [4.487, 4.998, 9.623], [0.84, 8.974, 7.325], [9.609, 7.391, 8.647], [9.82, 1.981, 7.854], [0.315, 0.647, 5.834], [0.965, 8.71, 9.87], [5.934, 2.507, 5.428], [5.158, 8.145, 8.192], [6.198, 1.867, 13.77], [9.047, 3.485, 11.58], [3.108, 1.17, 8.913], [4.599, 1.549, 13.533], [5.305, 6.587, 7.81], [0.732, 1.101, 11.714], [7.894, 6.068, 7.329], [5.459, 4.19, 10.66], [7.062, 10.428, 5.382], [6.155, 2.989, 9.703], [6.581, 5.103, 5.27], [7.075, 1.338, 7.58], [5.059, 8.904, 5.145], [7.426, 7.683, 5.309], [5.219, 8.301, 9.785], [3.04, 8.134, 11.218], [8.325, 1.33, 16.469], [8.41, 4.896, 11.204], [0.003, 4.905, 5.857], [1.467, 10.311, 6.607], [2.9, 5.617, 5.651], [6.392, 8.9, 7.45], [5.436, 4.038, 5.735], [4.369, 3.498, 11.634], [4.867, 6.542, 11.898], [8.359, 1.435, 10.125], [0.161, 3.307, 5.704], [8.515, 2.015, 5.531], [6.776, 4.859, 11.266], [1.418, 10.164, 11.94], [0.462, 1.238, 10.083], [2.897, 2.586, 9.658], [8.507, 1.979, 11.691], [5.97, 2.049, 8.493], [7.073, 1.446, 5.961], [10.377, 5.223, 7.456], [4.625, 1.343, 8.159], [3.629, 8.592, 5.815], [8.758, 5.117, 9.633], [6.535, 8.962, 5.811], [9.963, 1.967, 6.234], [4.356, 5.309, 8.075], [1.868, 2.206, 12.053], [9.2, 5.596, 5.136], [2.749, 3.25, 11.174], [3.095, 10.411, 9.906], [4.686, 8.044, 11.348], [9.435, 10.017, 8.729], [1.372, 5.433, 5.183], [4.016, 4.548, 5.064], [2.956, 5.472, 7.276], [5.168, 4.098, 7.35], [2.117, 0.875, 7.68], [9.759, 1.198, 12.377], [3.246, 7.139, 5.243], [9.157, 5.873, 8.309], [3.419, 8.671, 18.099], [4.909, 7.12, 23.696], [4.767, 0.828, 16.022], [1.412, 9.934, 23.652], [6.563, 10.183, 19.675], [4.951, 8.841, 20.137], [1.411, 3.314, 22.162], [4.912, 8.566, 22.174], [10.627, 5.157, 14.117], [6.664, 4.729, 21.68], [1.564, 7.698, 17.99], [8.386, 3.532, 20.038], [7.115, 3.82, 17.784], [4.911, 3.313, 22.164], [2.947, 1.368, 18.524], [6.052, 6.468, 18.458], [6.663, 9.979, 21.69], [1.41, 4.679, 23.636], [8.409, 9.933, 23.651], [8.413, 4.68, 23.637], [3.162, 4.728, 21.681], [8.387, 0.746, 19.664], [5.381, 6.005, 15.763], [3.369, 10.014, 19.613], [8.409, 1.876, 23.692], [1.421, 9.138, 19.824], [8.409, 7.12, 23.695], [4.898, 0.824, 20.002], [6.66, 5.975, 23.266], [1.293, 2.535, 18.098], [4.909, 1.874, 23.695], [1.411, 8.567, 22.177], [9.962, 8.506, 15.703], [8.521, 2.207, 18.209], [3.162, 2.199, 21.879], [10.161, 7.453, 21.885], [8.411, 8.566, 22.175], [10.16, 9.979, 21.695], [6.806, 4.869, 19.534], [6.66, 7.452, 21.884], [3.16, 9.98, 21.692], [10.16, 5.974, 23.267], [10.159, 0.732, 23.276], [3.161, 5.975, 23.266], [10.501, 1.036, 18.371], [10.192, 4.85, 19.587], [1.411, 1.876, 23.691], [9.974, 9.942, 19.533], [6.66, 0.728, 23.273], [2.974, 6.499, 16.946], [4.822, 7.438, 17.098], [2.716, 9.822, 14.389], [4.516, 3.411, 16.925], [1.232, 3.402, 19.893], [8.519, 6.063, 19.409], [8.184, 9.027, 16.219], [10.16, 2.2, 21.881], [4.915, 9.932, 23.648], [10.721, 10.1, 14.587], [4.912, 4.679, 23.637], [6.415, 9.049, 17.954], [1.959, 3.654, 16.508], [10.016, 3.65, 17.924], [6.811, 0.047, 16.389], [10.162, 4.728, 21.679], [6.659, 2.2, 21.88], [8.41, 3.315, 22.162], [3.162, 7.454, 21.884], [5.171, 3.633, 19.909], [4.83, 2.286, 18.532], [3.161, 0.73, 23.274], [8.286, 8.767, 19.993], [1.411, 7.12, 23.696], [3.676, 2.54, 15.431], [6.695, 0.397, 14.326], [6.879, 4.847, 15.929], [1.88, 1.262, 15.682], [0.974, 6.261, 19.159], [9.415, 7.37, 14.115], [6.487, 1.203, 18.144], [0.526, 6.865, 16.342], [3.267, 5.64, 12.827], [2.16, 4.718, 11.336], [6.246, 3.149, 14.719], [2.41, 6.771, 14.043], [3.208, 4.238, 14.228], [1.386, 9.387, 16.511], [1.804, 5.476, 15.57], [9.146, 5.984, 12.138], [1.577, 10.316, 15.29], [8.143, 6.286, 16.631], [4.714, 9.958, 14.196], [5.313, 8.75, 15.605], [9.978, 8.519, 17.999], [9.349, 5.888, 13.75], [7.065, 1.98, 12.366], [7.983, 7.575, 18.085], [8.1, 5.148, 14.196]]}, "run_times": ["melt and quench of 2 cells with the learned potential PET-MAD, 64 runs (169 atoms): 2,249 to 5,240 s each on 4 vCPUs (AMD EPYC, Intel Xeon).", "r²SCAN relaxation, 126 runs (169 atoms): 118 to 813 s each on 16 vCPUs (AMD EPYC, Intel Xeon).", "HSE06 single point, 3 runs (169 atoms): 500 to 731 s each on 16 vCPUs (AMD EPYC)."]}